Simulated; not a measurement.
{"formula": "SrYAgS3", "space_group": "Cmcm", "property": "relaxed structure and formation energy", "method": {"name": "r²SCAN", "program": "dft", "known_error": "On compounds other than oxides and halides in our tests, it missed measured formation enthalpies by 0.06 eV per atom and volumes by 1.6% on average. Its competing phases and elements may have used any of our builds. Put on one zero, their energies agreed within 0.13 meV per atom in nine of ten, but about one magnetic run in fifty ended in another state."}, "notes": ["A learned potential took the relaxation's first steps, and DFT finished it. No distortion of lower symmetry was looked for, except any that an order of spins or orbitals brings, so the crystal may be unstable against one.", "The hull is built from a list of measured and predicted phases of these elements, in the same method. Most of those were relaxed by a learned potential and then loosely by DFT, which in a few left the potential's cell as it was.", "In our tests the cohesive energies of 22 transition metals missed by 0.4 eV per atom on average, and a compound carries its elements' errors in proportion.", "A label such as S1 counts that element's sites, in the structure's order.", "r²SCAN puts Cu's and Ag's filled d levels too high, so such a compound's gap is typically 0.6 to 1.1 eV too narrow, and can close."], "structure": {"cell": {"a": 4.043, "b": 13.286, "c": 10.312}, "sites": [["Ag", "4c", 0, 0.4731, 0.25], ["Sr", "4c", 0, 0.7509, 0.25], ["Y", "4a", 0, 0, 0], ["S", "4c", 0, 0.0874, 0.25], ["S", "8f", 0, 0.3619, 0.0562]], "relaxed_in": "r²SCAN", "before_relaxation": {"source": "a calculated one from the Open Quantum Materials Database", "space_group": "Cmcm", "cell": {"a": 4.045, "b": 13.316, "c": 10.346}, "sites": [["Ag", "4c", 0, 0.4701, 0.25], ["Sr", "4c", 0, 0.7499, 0.25], ["Y", "4a", 0, 0, 0], ["S", "4c", 0, 0.0867, 0.25], ["S", "8f", 0, 0.3606, 0.0544]]}}, "values": {"formation_energy_eV_per_atom": -1.851, "energy_above_hull_meV_per_atom": 29, "cohesive_energy_eV_per_atom": 4.79, "band_gap_eV": 2.12, "gap_is_direct": false, "least_direct_gap_eV": 2.32, "density_g_per_cm3": 4.56, "volume_Å3_per_atom": 23.08, "magnetic_order": "none", "dimensions_of_bonding": 3, "is_polar": false, "nearest_neighbours_Å": {"Ag–S": 2.49, "Y–S": 2.79, "Sr–S": 2.97}, "neighbours": {"Ag": "4 S (2 at 2.49 and 2 at 2.53 Å) and 4 Y at 3.30 Å [AgS₄ tetrahedron]", "Sr": "8 S (2 at 2.97, 4 at 3.20 and 2 at 3.49 Å)", "Y": "6 S (4 at 2.79 and 2 at 2.83 Å) and 4 Ag at 3.30 Å [YS₆ octahedron, angles 85 to 95°]", "S1": "2 Ag at 2.53 Å (106° apart), 2 Y at 2.83 Å and 2 Sr at 2.97 Å", "S2": "1 Ag at 2.49 Å, 2 Y at 2.79 Å and 3 Sr (2 at 3.20 and 1 at 3.49 Å)"}, "shortest_distances_of_other_pairs_Å": {"Ag–Sr": 3.58}, "lowest_mixture_of_other_formulas": [{"formula": "SrY2S4", "space_group": "Pnma", "share_of_atoms": 0.467, "formation_energy_eV_per_atom": -2.462, "structure_is_from": "the Materials Project"}, {"formula": "Sr2YAg5S6", "space_group": "C2/m", "share_of_atoms": 0.467, "formation_energy_eV_per_atom": -1.215, "structure_is_by_analogy": true}, {"formula": "SrS", "space_group": "Fm-3m", "share_of_atoms": 0.067, "formation_energy_eV_per_atom": -2.464, "structure_is_from": "the Materials Project"}], "energy_above_that_mixture_meV_per_atom": 29}, "notes_on_the_results": {"notes": ["Through its 4 S, Ag shares edges with 3 Sr and 4 Y, and corners with 2 Ag (Ag–S–Ag 106°) and 4 Sr. Through its 8 S, Sr shares faces with 2 Sr, edges with 3 Ag, 4 Sr and 6 Y, and corners with 4 Ag and 4 Y. Through its 6 S, Y shares edges with 4 Ag, 6 Sr and 2 Y, and corners with 4 Sr and 2 Y (Y–S–Y 131°).", "The formation energy is relative to fcc Ag, fcc Sr (ferromagnetic in r²SCAN, unlike the real metal; the moments lower that metal by about 8 meV per Sr atom), hcp Y (ferromagnetic in r²SCAN, unlike the real metal; the moments lower that metal by about 40 meV per Y atom) and orthorhombic S₈.", "Another structure of this formula, one from OQMD in space group C2/m, lies 26 meV per atom below the crystal. That structure has a formation energy of −1.876 eV per atom and 23.3 Å³ per atom, and is listed with 12 atoms in its primitive cell. On its own mesh of k-points, that structure's gap is 1.2 eV in r²SCAN.", "No moments survive from a start with parallel spins.", "The band gap is indirect, from Γ to the zone-boundary point k = (0, 1, 0). The least direct gap lies at the zone-boundary point k = (0, 1, 0). Here k is in the reciprocal axes of the conventional cell."]}, "run_times": {"relaxation_and_ground_state": ["The learned potential PET-MAD, first guess at the structure, which DFT may not use (12 atoms): 16 s on 4 vCPUs (Intel Xeon).", "r²SCAN single point, 2 runs (12 atoms): 13 s (48 k-points, spin-polarised) and 16 s (162 k-points) on 4 vCPUs (AMD EPYC).", "r²SCAN relaxation (12 atoms, 48 k-points, 5 steps): 15 s on 4 vCPUs (AMD EPYC).", "r²SCAN single point with band energies, 2 runs (12 atoms, 48 k-points): 9 s (bands at 8 k-points) and 19 s (bands at 51 k-points) on 4 vCPUs (AMD EPYC).", "Together these used 5.9 vCPU-minutes."]}}